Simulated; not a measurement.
{"formula": "GeSe1.25S0.75", "space_group": "I-42d", "property": "random alloy", "of": {"alloy": "Ge(Se1-xSx)2", "x": 0.375}, "method": {"name": "r²SCAN+rVV10 on a special quasirandom cell of 96 atoms, at 0 K and without the entropy of mixing; the gap is HSE06's without spin–orbit coupling, self-consistent on one k-point, plus what a dense mesh adds in the end members, and with degenerate band edges averaged", "program": "The DFT code, and icet 4.0 for the arrangement", "known_error": "In our tests on 150 semiconductors to which it gave 1 to 4 eV, HSE06 missed the measured gap by 0.3 eV on average, and was up to about 1 eV too narrow in ionic ones; in 15 alloys, mostly of tetrahedral semiconductors, its bowing was 0.2 eV off on average."}, "notes": ["A point with no name holds a band edge of an end member, and in the alloy may lie on a valley's slope.", "The distances are means over each shared site's 2 nearest atoms.", "Coordinates of k are in the reciprocal axes of the conventional cell."], "structure": {"cell": {"a": 5.727, "c": 9.393}, "sites": [["Ge", "4a", 0, 0, 0], [{"Se": 0.625, "S": 0.375}, "8d", 0.2423, 0.25, 0.125]], "relaxed_in": "r²SCAN+rVV10", "starting_structure": "one between the relaxed GeSe2 and GeS2, both begun in the structure of GeSe2, which is a calculated one from the Materials Project"}, "values": {"band_gap_eV": 2.66, "band_gap_with_spin_orbit_eV": 2.62, "gap_type": "indirect", "valence_top_at": "Γ", "conduction_bottom_at": "near k = (0, 0, 0.97)", "least_direct_gap_eV": 3.0, "gaps_to_the_conduction_edge_at_other_points_eV": {"near k = (0.23, 0, 1)": 2.81, "zone-boundary point k = (0.5, 0.5, 0)": 2.99}, "bowing_at_this_x_eV": 0.67, "end_members_gaps_in_this_structure_eV": {"GeSe2": 2.37, "GeS2": 3.56}, "mixing_energy_meV_per_atom": 5.3, "interaction_parameter_eV_per_shared_site": 0.034, "formation_energy_eV_per_atom": -0.333, "density_g_per_cm3": 4.21, "volume_Å3_per_atom": 25.67, "volume_above_vegards_law_percent": 0.5, "mean_nearest_neighbour_distances_Å": {"Ge–Se": 2.36, "Ge–S": 2.24}}, "ground_state": {"method": "r²SCAN+rVV10", "program": "dft", "energy_above_hull_meV_per_atom": 5}, "notes_on_the_results": {"notes": ["The gap with spin–orbit coupling is HSE06's, less the 0.04 eV that the coupling takes from r²SCAN+rVV10's gap in this cell.", "The structure is the supercell's average, in GeSe2's symmetry, and the atoms lie up to 0.15 Å from its sites. A learned potential took the relaxation's first steps, and DFT finished it.", "The formation energy is relative to diamond Ge, orthorhombic S₈ and trigonal Se."]}, "run_times": {"this_property": ["r²SCAN+rVV10 single point, 2 runs (6 atoms): 11 s (75 k-points, spin-polarised) and 11 s (245 k-points) on 4 vCPUs (Intel Xeon 6975P-C).", "r²SCAN+rVV10 relaxation (6 atoms, 75 k-points, 7 steps): 14 s on 4 vCPUs (Intel Xeon Platinum 8488C).", "r²SCAN+rVV10 single point with band energies, 3 runs (6 atoms, 75 k-points): from 5 s (bands at 6 k-points) to 13 s (bands at 29 k-points) on 4 vCPUs (Intel Xeon), summing to 28 s.", "The learned potential PET-MAD, first guess at the structure, which DFT may not use (6 atoms): 13 s on 4 vCPUs (AMD EPYC).", "r²SCAN+rVV10 single point, 5 runs (6 atoms): from 6 s (75 k-points, spin-polarised) to 10 s (128 k-points) on 4 vCPUs (AMD EPYC), summing to 38 s.", "r²SCAN+rVV10 relaxation, 2 runs (6 atoms, 75 k-points, 6 steps): 11 s each on 4 vCPUs (AMD EPYC).", "r²SCAN+rVV10 relaxation (96 atoms, 2×2×2 k-mesh, 6 steps): 2.8 min on 16 vCPUs (AMD EPYC).", "r²SCAN+rVV10 single point with band energies, 5 runs (6 atoms): from 5 s (75 k-points, bands at 18 k-points) to 9 s (75 k-points, bands at 61 k-points) on 4 vCPUs (AMD EPYC), summing to 32 s.", "r²SCAN+rVV10 single point with band energies (96 atoms, 1 k-point, bands at 15 k-points): 2.4 min on 16 vCPUs (AMD EPYC).", "The learned potential PET-MAD, relaxations of the shaken end members, with the choice of their supercell (96 atoms): 49 s on 4 vCPUs (AMD EPYC).", "HSE06 single point with band energies, 4 runs (6 atoms, bands at 6 k-points): from 10 s to 26 s (both of those: 75 k-points) on 16 vCPUs (AMD EPYC), summing to 68 s.", "icet and the learned potential PET-MAD, search for a special quasirandom structure, and its relaxation to start DFT from (96 atoms): 49 s on 4 vCPUs (AMD EPYC).", "r²SCAN+rVV10+SOC single point with band energies, 2 runs (6 atoms, 16 k-points, bands at 6 k-points): 10 to 14 s each on 4 vCPUs (AMD EPYC).", "r²SCAN+rVV10+SOC single point with band energies (96 atoms, 1 k-point, bands at 2 k-points): 4.1 min on 16 vCPUs (AMD EPYC).", "HSE06 single point with unfolded bands (96 atoms, 1 k-point, bands at 6 k-points): 51 min on 32 vCPUs (AMD EPYC).", "Together these used 30 vCPU-hours.", "Its runs, timed or not, include those on its pure end members."]}}